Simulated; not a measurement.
{"formula": "SrIn4Se7", "space_group": "Pmn2_1", "property": "Bader charges", "method": {"name": "r²SCAN+rVV10, with Bader's analysis of the density", "program": "our DFT code", "known_error": "In our tests on over 100 crystals, our DFT code's and VASP's mean charges of an element differed by 0.01 e in the median, and by about 0.3 e at most, in perchlorates, where our DFT code's match a calculation with all the electrons."}, "notes": ["A Bader charge is not an oxidation state: in a salt it's usually smaller, and in an alloy it also counts how the atoms share the space.", "Our own script averages the atoms' charges, and gives any maximum of the density on a bond between two like atoms of a non-metal or metalloid to those atoms.", "The remaining notes are on the crystal's structure and ground state.", "The gap in r²SCAN+rVV10 is typically 20 to 30% too narrow, by our tests."], "structure": {"cell": {"a": 16.383, "b": 6.83, "c": 6.511}, "sites": [["Sr", "2a", 0, 0.0891, 0], ["In", "4b", 0.1203, 0.65, 0.2748], ["In", "4b", 0.2499, 0.8291, 0.7811], ["Se", "2a", 0, 0.8542, 0.4142], ["Se", "4b", 0.1081, 0.708, 0.8819], ["Se", "4b", 0.1071, 0.2888, 0.3781], ["Se", "4b", 0.2368, 0.204, 0.8766]], "relaxed_in": "r²SCAN+rVV10", "starting_structure": "a calculated one from the Alexandria database"}, "values": {"mean_charges_e": {"Sr": 1.6, "In": 1.11, "Se": -0.86}, "mean_basin_volumes_Å3": {"Sr": 24.3, "In": 20.3, "Se": 36.7}}, "ground_state": {"method": "r²SCAN+rVV10", "program": "our DFT code", "energy_above_hull_meV_per_atom": 67, "magnetic_order": "none"}, "run_times": {"this_property": ["Our DFT code, r²SCAN+rVV10 single point with Bader charges (24 atoms, 60 k-points): 49 s on 16 vCPUs (Intel Xeon)."]}}